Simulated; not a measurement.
{"formula": "Ag2ZnSiS4", "space_group": "Pmn2_1", "property": "Seebeck coefficient against doping and temperature", "of": {"carriers": "holes"}, "method": {"name": "Boltzmann equation at a constant relaxation time, on HSE06's bands with spin–orbit coupling, as our own script fitted them to its levels and r²SCAN's", "program": "The DFT code and BoltzTraP2 26.3.1", "known_error": "In our only tests with gaps over 1 eV in r²SCAN, on three oxides and TiCoSb, whose gaps reach 2.2 eV, it fell short of all 14 measured coefficients, typically by a third."}, "notes": ["BoltzTraP2 interpolated the bands from 156 k-points that symmetry leaves distinct, and misses further points near the edges by about 1 meV.", "Each mass is that of one parabolic band with as many holes and the same conductivity or Seebeck coefficient.", "The values without an axis are for grains of all orientations side by side.", "While one sign of carrier conducts, the coefficient depends on how the relaxation time changes with energy, and not on its length. The second set of values has scattering in proportion to the density of states, which in doped crystals missed measurements by more, nearly always falling short, and sometimes had the wrong sign.", "The highest power factor is sought among the dopings of 10¹⁷ to 10²¹ per cm³ that give the coefficient the carriers' own sign, and leave the Fermi level within 0.5 eV of the gap.", "Doping only moves the Fermi level in the static crystal's bands, which is crude at 10²¹ per cm³. Phonon drag and polarons are left out, and whether the crystal can be so doped or so heated isn't calculated.", "The remaining notes are on the crystal's structure and ground state.", "r²SCAN puts Cu's and Ag's filled d levels too high, so such a compound's gap is typically 0.6 to 1.1 eV too narrow, and can close."], "values": {"net_doping_per_cm3": [1e+18, 1e+19, 1e+20, 1e+21], "seebeck_coefficient_microvolt_per_K": {"300 K": [555, 358, 179, 62], "600 K": [663, 465, 273, 108], "900 K": [717, 519, 322, 139]}, "seebeck_coefficient_with_scattering_by_density_of_states_microvolt_per_K": {"300 K": [485, 290, 113, 22], "600 K": [584, 386, 196, 54], "900 K": [644, 446, 252, 84]}, "seebeck_coefficient_by_axis_microvolt_per_K": {"a": {"300 K": [554, 358, 178, 63], "600 K": [663, 465, 273, 110], "900 K": [717, 519, 323, 140]}, "b": {"300 K": [561, 365, 185, 63], "600 K": [668, 470, 277, 112], "900 K": [722, 524, 328, 145]}, "c": {"300 K": [552, 356, 178, 53], "600 K": [654, 456, 263, 88], "900 K": [704, 506, 309, 125]}}, "conductivity_over_relaxation_time_1e18_per_ohm_m_s": {"300 K": [0.026, 0.26, 2.5, 21], "600 K": [0.023, 0.23, 2.2, 19], "900 K": [0.019, 0.19, 1.9, 16]}, "conductivity_over_relaxation_time_by_axis_1e18_per_ohm_m_s": {"a": {"300 K": [0.056, 0.56, 5.4, 44], "600 K": [0.049, 0.49, 4.8, 40], "900 K": [0.042, 0.42, 4.1, 35]}, "b": {"300 K": [0.012, 0.12, 1.2, 10], "600 K": [0.011, 0.11, 1.1, 9.6], "900 K": [0.0099, 0.099, 0.97, 8.5]}, "c": {"300 K": [0.0093, 0.092, 0.89, 7.2], "600 K": [0.0079, 0.079, 0.77, 6.0], "900 K": [0.0064, 0.063, 0.62, 4.9]}}, "fermi_level_below_the_valence_band_top_eV": {"300 K": [-0.1, -0.04, 0.04, 0.18], "600 K": [-0.26, -0.14, -0.02, 0.16], "900 K": [-0.46, -0.28, -0.09, 0.13]}, "conductivity_mass_in_electron_masses": {"300 K": [1.1, 1.1, 1.1, 1.4], "600 K": [1.2, 1.2, 1.3, 1.5], "900 K": [1.5, 1.5, 1.5, 1.7]}, "seebeck_mass_in_electron_masses": {"300 K": [1.6, 1.6, 1.7, 2.1], "600 K": [1.9, 1.9, 1.9, 2.0], "900 K": [1.9, 1.9, 1.9, 1.8]}, "highest_power_factor_over_relaxation_time_1e10_W_per_m_K2_s": {"300 K": 9.6, "600 K": 24, "900 K": 33}, "doping_at_that_power_factor_per_cm3": {"300 K": 4e+20, "600 K": 5e+20, "900 K": 7e+20}, "seebeck_coefficient_at_that_power_factor_microvolt_per_K": {"300 K": 105, "600 K": 150, "900 K": 171}, "gap_of_these_bands_eV": 2.54}, "structure": {"cell": {"a": 7.321, "b": 7.045, "c": 6.444}, "sites": [["Ag", "4b", 0.2395, 0.1662, 0], ["Zn", "2a", 0, 0.3614, 0.4809], ["Si", "2a", 0, 0.6637, 0.9849], ["S", "2a", 0, 0.3909, 0.8452], ["S", "2a", 0, 0.6522, 0.3152], ["S", "4b", 0.2387, 0.8196, 0.8904]], "relaxed_in": "r²SCAN", "starting_structure": "a calculated one from the Open Quantum Materials Database"}, "ground_state": {"method": "r²SCAN", "program": "dft", "energy_above_hull_meV_per_atom": 14, "magnetic_order": "none"}, "notes_on_the_results": {"notes": ["The bands are r²SCAN's, corrected by a fit to HSE06's own levels at 38 k-points. Near the edges the fit misses a point that is left out of it by about 2 meV, on average.", "The bands have a gap of 2.54 eV, against a gap of 1.85 eV in r²SCAN with spin–orbit coupling.", "Within 0.3 eV of their top, the valence bands have maxima at Γ (one valley) and at Γ (one valley, 0.07 eV lower).", "The remaining notes are on the crystal's structure and ground state.", "The crystal lies 14 meV per atom above another structure of this formula, one from the Materials Project in space group Pc."]}, "run_times": {"this_property": ["r²SCAN+SOC single point with band energies, 5 runs (16 atoms, 36 k-points): from 18 s (bands at 8 k-points) to 66 s (bands at 92 k-points) on 16 vCPUs (AMD EPYC), summing to 3.0 min.", "Gaussian-process model of a hybrid's correction to the bands, 3 runs: 1 to 2 s each on 4 vCPUs, summing to 5 s.", "HSE06+SOC single point with band energies, 5 runs (16 atoms, 3×3×3 k-mesh, bands at 6 k-points, light settings): 1.8 to 2.1 min each on 32 vCPUs (AMD EPYC), summing to 9.7 min.", "BoltzTraP2, band interpolation and Boltzmann transport (16 atoms, 20 bands, 156 irreducible k-points): 8 s on 4 vCPUs (AMD EPYC).", "BoltzTraP2, band interpolation and search for valleys (16 atoms, 20 bands, 156 irreducible k-points): 3 s on 4 vCPUs (AMD EPYC).", "Together these used 6.0 vCPU-hours."]}}